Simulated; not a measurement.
{"formula": "Cs2KYF6", "space_group": "Fm-3m", "property": "relaxed structure and formation energy", "method": {"name": "r²SCAN", "program": "dft", "known_error": "On oxides and halides in our tests, it missed measured formation enthalpies by 0.07 eV per atom and volumes by 1% on average. Its competing phases and elements may have used one too. Put on one zero, their energies agreed within 0.13 meV per atom in nine of ten, but about one magnetic run in fifty ended in another state."}, "notes": ["A learned potential took the relaxation's first steps, and DFT finished it. No distortion of lower symmetry was looked for, except any that an order of spins or orbitals brings, so the crystal may be unstable against one.", "The hull is built from a list of measured and predicted phases of these elements, in the same method. Most of those were relaxed by a learned potential and then loosely by DFT, which in a few left the potential's cell as it was.", "In our tests the cohesive energies of 22 transition metals missed by 0.4 eV per atom on average, and a compound carries its elements' errors in proportion.", "Our list of phases has no other structure of this formula, so none was compared.", "The gap of a halide in r²SCAN is typically 25 to 35% too narrow, by our tests."], "structure": {"cell": {"a": 9.436}, "sites": [["Cs", "8c", 0.25, 0.25, 0.25], ["K", "4a", 0, 0, 0], ["Y", "4b", 0.5, 0.5, 0.5], ["F", "24e", 0.2704, 0, 0]], "relaxed_in": "r²SCAN", "before_relaxation": {"source": "a measured one from the Crystallography Open Database", "space_group": "Fm-3m", "cell": {"a": 9.445}, "sites": [["Cs", "8c", 0.25, 0.25, 0.25], ["K", "4a", 0, 0, 0], ["Y", "4b", 0.5, 0.5, 0.5], ["F", "24e", 0.275, 0, 0]]}}, "values": {"formation_energy_eV_per_atom": -3.597, "energy_above_hull_meV_per_atom": 0, "cohesive_energy_eV_per_atom": 4.76, "band_gap_eV": 7.56, "gap_is_direct": true, "least_direct_gap_eV": 7.56, "density_g_per_cm3": 4.01, "volume_Å3_per_atom": 21.0, "magnetic_order": "none", "dimensions_of_bonding": 3, "is_polar": false, "nearest_neighbours_Å": {"Y–F": 2.17, "K–F": 2.55, "Cs–F": 3.34}, "neighbours": {"Cs": "12 F at 3.34 Å [CsF₁₂ cuboctahedron]", "K": "6 F at 2.55 Å [KF₆ octahedron]", "Y": "6 F at 2.17 Å [YF₆ octahedron]", "F": "1 Y at 2.17 Å, 1 K at 2.55 Å and 4 Cs at 3.34 Å"}, "lowest_mixture_of_other_formulas": [{"formula": "Cs3YF6", "space_group": "C2/c", "share_of_atoms": 0.667, "formation_energy_eV_per_atom": -3.573, "structure_is_by_analogy": true}, {"formula": "K2YF5", "space_group": "Pnma", "share_of_atoms": 0.267, "formation_energy_eV_per_atom": -3.769, "structure_is_from": "the Materials Project"}, {"formula": "KF", "space_group": "Fm-3m", "share_of_atoms": 0.067, "formation_energy_eV_per_atom": -2.929, "structure_is_from": "the Materials Project"}], "energy_above_that_mixture_meV_per_atom": -15}, "measured": ["Measured at an unlisted temperature: a = 9.445 Å (Revue de Chimie Minerale 7, 593, 1970; COD 1539460). The relaxed volume is 0.3% smaller. In the measured cell, the relaxed fractional coordinates put every atom within 0.05 Å of its measured place.", "Measured: volume 21.06 Å³/atom (diffraction)."], "notes_on_the_results": {"notes": ["The formation energy is relative to bcc Cs, bcc K, hcp Y (ferromagnetic in r²SCAN, unlike the real metal; the moments lower it by about 40 meV per atom) and F₂ molecules.", "The relaxed crystal is itself among the listed phases, one from the Materials Project, and the Materials Project or the COD lists a sample in its space group.", "No moments survive from a start with parallel spins.", "The band gap is direct, at Γ."]}, "run_times": {"relaxation_and_ground_state": ["r²SCAN single point, 2 runs (10 atoms): 6 s (4×4×4 k-mesh, spin-polarised) and 6 s (6×6×6 k-mesh) on 4 vCPUs (AMD EPYC).", "r²SCAN relaxation (10 atoms, 4×4×4 k-mesh, 4 steps): 6 s on 4 vCPUs (AMD EPYC).", "r²SCAN single point with band energies, 2 runs (10 atoms, 4×4×4 k-mesh): 5 s (bands at 2 k-points) and 6 s (bands at 20 k-points) on 4 vCPUs (AMD EPYC).", "Together these used 1.9 vCPU-minutes."]}}